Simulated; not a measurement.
{"formula": "Ra2CaAmO6", "space_group": "P2_1/c", "property": "altermagnetism and spin splitting", "method": {"name": "r²SCAN", "program": "dft", "known_error": "Its classing of a given order agreed with a second analysis for all 137 antiferromagnets in our tests, so it is as sure as the calculated order and structure."}, "notes": ["These values belong to the calculated collinear order, which may well not be the real one, and another order would have others.", "The values leave out spin–orbit coupling.", "The remaining notes are on the crystal's structure and ground state.", "The crystal's structure is within 0.1 Å of space group C2/m.", "Nearly all the compounds of Am and Ra from which the hull is built are copies of like elements' compounds, so a missing competing phase is likelier than usual.", "A partly filled 5f shell has several states in r²SCAN, and a calculation can end in one that is up to 0.1 eV per atom above the lowest, with another gap and another ranking of the magnetic orders. In our tests against measurement, r²SCAN bound trivalent americium too weakly, by about 0.8 eV for each Am atom, and tetravalent by 0.4. So it can make americium divalent where it really isn't.", "The moments on americium are the spins alone, without the orbital moment, which opposes the spin and is usually as large or larger. The real moments on americium, and their order, may be quite different, or they may vanish.", "r²SCAN puts the filled 5f levels of americium too high and the empty ones too low, so the real gap may be much wider than r²SCAN's, as it was by 1.5 to 2 eV in our tests of three dioxides.", "r²SCAN can choose the wrong magnetic order, or give one to a crystal that really has none."], "caution": "The crystal's structure or ground state is in some doubt; see the notes after the results.", "values": {"is_altermagnet": false, "largest_spin_moment_within_a_sphere_μB": 3.19, "best_other_order_less_best_altermagnet_meV_per_magnetic_atom": -5.7}, "structure": {"cell": {"a": 6.18, "b": 6.148, "c": 10.707, "beta": 125.26}, "sites": [["Ra", "4e", 0.2496, 0.0027, 0.75], ["Ca", "2a", 0, 0, 0], ["Am", "2d", 0.5, 0, 0.5], ["O", "4e", 0.2302, 0.0009, 0.2623], ["O", "4e", 0.2777, 0.7309, 0.0159], ["O", "4e", 0.285, 0.2593, 0.0159]], "relaxed_in": "r²SCAN", "starting_structure": "a guess, made by putting other elements into another crystal's structure, with its cell estimated from like compounds, by learned potentials and a fit to DFT's volumes"}, "ground_state": {"method": "r²SCAN", "program": "dft", "energy_above_hull_meV_per_atom": 0, "magnetic_order": "antiferromagnetic", "kind_of_order_is_decided_in_this_method": false}, "notes_on_the_results": {"notes": ["In the calculated order, spins are parallel out to 6.15 Å, and opposed in 3/5 of the Am–Am pairs at 6.17 Å and in all at 8.72 Å. The real crystal's pattern can be another.", "It isn't an altermagnet, since a translation takes one spin's atoms to the other's, which makes the two spins' bands the same at every k-point. Of the orders that were searched, the best altermagnet lies 5.7 meV per Am higher. That compares the best order of each sort on the structure and k-points of the search's rougher runs, and so leaves out what each gains by relaxing.", "The remaining notes are on the crystal's structure and ground state.", "The magnetic order is undecided, since the lowest states are too close to rank with confidence.", "The gap depends on the order: in r²SCAN and on the same k-points, another state, with a net moment of 3.0 μB per formula unit, has a gap that is 0.12 eV narrower.", "The ground state's band edges weren't searched for again with spin–orbit coupling, so its gap with that may be too wide."]}}